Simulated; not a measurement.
{"formula": "Am8Sb3O8", "space_group": "C2/m", "property": "plasma frequency and Fermi velocity", "method": {"name": "r²SCAN", "program": "The DFT code and BoltzTraP2 26.3.1", "known_error": "In our tests on 28 metals, its plasma frequencies missed the measured ones by 13% in the median and were mostly too high, most of all in the magnets Fe and FeSn, at 1.7 and 2.6 times the measured."}, "notes": ["BoltzTraP2 interpolated the bands from 421 irreducible k-points. The sums over the Fermi surface are at 300 K, without spin–orbit coupling. The plasma frequency is Drude's, unscreened. All electrons are taken to have one mean free path λ, which isn't calculated. Correlations that make electrons heavier are left out.", "In reality an actinide's 5f bands are much changed by spin–orbit coupling and by correlation, which are left out, so these figures are only a rough guide wherever those bands reach the Fermi level.", "These are the figures of the magnetic order that is given, and can change much with that order.", "The remaining notes are on the crystal's structure and ground state.", "Nearly all the compounds of Am from which the hull is built are copies of like elements' compounds, so a missing competing phase is likelier than usual.", "A partly filled 5f shell has several states in r²SCAN, and a calculation can end in one that is up to 0.1 eV per atom above the lowest, with another gap and another ranking of the magnetic orders. In our tests, r²SCAN's volumes for metals with moments on americium ran from 4 to 15% too large. In our tests against measurement, r²SCAN bound trivalent americium too weakly, by about 0.8 eV for each Am atom, and tetravalent by 0.4. So it can make americium divalent where it really isn't.", "The ground state's moments on americium are the spins alone, without the orbital moments that spin–orbit coupling brings. In trivalent americium, the usual kind, the orbital moment cancels the spin, so americium may really have no moment.", "DFT can miss strong correlation in the 5f bands of americium, so the real states at the Fermi level may be quite different.", "Without a U, r²SCAN can turn an insulating oxide or halide with moments into a metal.", "r²SCAN can give a metal moments that are too large, or that the real one lacks, and can choose the wrong order."], "caution": "Some of these results are doubtful; see the notes after them.", "values": {"plasma_frequency_eV": 2.15, "rms_fermi_velocity_1e5_m_per_s": 2.12, "resistivity_times_mean_free_path_1e-16_ohm_m2": 44.6, "lowest_plasma_frequency_eV": 0.6, "highest_plasma_frequency_eV": 3.62, "resistivity_times_mean_free_path_along_best_axis_1e-16_ohm_m2": 21.0, "resistivity_times_mean_free_path_along_worst_axis_1e-16_ohm_m2": 107, "spin_polarisation_of_current_percent": -69}, "structure": {"cell": {"a": 13.765, "b": 3.858, "c": 15.274, "beta": 108.23}, "sites": [["Am", "4i", 0.1212, 0, 0.6514], ["Am", "4i", 0.2842, 0, 0.9121], ["Am", "4i", 0.3552, 0, 0.5728], ["Am", "4i", 0.4555, 0, 0.1748], ["Sb", "2a", 0, 0, 0], ["Sb", "4i", 0.1734, 0, 0.2634], ["O", "4i", 0.1202, 0, 0.7978], ["O", "4i", 0.1675, 0, 0.5158], ["O", "4i", 0.2965, 0, 0.0666], ["O", "4i", 0.4722, 0, 0.3553]], "relaxed_in": "r²SCAN", "starting_structure": "a guess, made by putting other elements into another crystal's structure, with its cell estimated from like compounds, by learned potentials and a fit to DFT's volumes"}, "ground_state": {"method": "r²SCAN", "program": "dft", "energy_above_hull_meV_per_atom": 5, "magnetic_order": "ferromagnetic"}, "notes_on_the_results": {"notes": ["The plasma frequency is 3.62 eV along b, 0.67 at 6° from [101] and 0.60 at 12° from [10−1], with a root mean square of 2.15.", "The resistivity times λ is 21.0 × 10⁻¹⁶ Ω m² along b, 97.1 at 2° from [101] and 107 at 8° from [10−1], with a harmonic mean of 44.6.", "The mean plasma frequency is 0.85 eV for the majority spin and 1.98 eV for the minority spin, which add in squares. In these sums the two spins have 0.77 and 0.03 states per eV and atom, with root-mean-square velocities of 0.85 and 10.3 × 10⁵ m/s. With one relaxation time, the current's spin polarisation is 69%, in favour of the minority spin.", "Its free electrons move almost only along one direction. Such a metal often opens a gap by a Peierls distortion, which needs a larger cell or less symmetry than the relaxation allows."]}, "run_times": {"this_property": ["r²SCAN single point with band energies, 8 runs (19 atoms, 384 k-points, spin-polarised): from 2.3 min (bands at 62 k-points) to 7.6 min (bands at 160 k-points) on 16 vCPUs, summing to 47 min.", "BoltzTraP2, band interpolation and Boltzmann transport, 3 runs (19 atoms): from 5 s (21 bands, 62 irreducible k-points) to 7 s (22 bands, 421 irreducible k-points) on 4 vCPUs (AMD EPYC), summing to 17 s.", "Together these used 13 vCPU-hours."]}}